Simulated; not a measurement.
{"film": "amorphous In–Ga–Zn oxide (In:Ga:Zn = 3:2:1)", "defect": "one H in an oxygen vacancy", "series": "Single H atoms in oxygen vacancies in amorphous In–Ga–Zn oxide (In:Ga:Zn = 3:2:1), from site to site", "method": "Plane-wave PAW DFT in our DFT code, at the one k-point (¼, ¼, ¼) and at the film's own fixed lattice. r²SCAN found the structures, with the middle of a smooth cutoff at 330 eV in the searches and then at 540 eV. HSE06, DD-PBE0 and HISS are single points at those structures, at 510 eV. DD-PBE0 has 1/ε∞ = 0.267 of exact exchange, by the film's calculated ε∞, and HISS is a double range-separated hybrid. An even number of electrons was relaxed without spin, and then tested for a lower magnetic state in r²SCAN, but in the hybrids only at saddles with a narrow gap. \"HSE06, relaxed\" is no single point, but has each structure converged again in HSE06. At each charge DFT relaxed starting structures about the site, and for a full shell that stayed there a learned potential proposed more. The lowest form at the site was taken, which needn't be the lowest in the cell. Where hops were searched, it then settled, step by step, into any lower minimum that it reaches with its electrons kept, either over less than 0.2 eV or, if that minimum is no hop away, by a way no higher than its lowest hop. Values are for the settled form unless they say otherwise. Only forms with the H on metal were searched, and a hydroxyl beside trapped electrons may lie lower. Further electrons count as the defect's if a metal within 4.2 Å of the H has a good share of them, so their trap may be a new bond beside it. Some starts at −1 moved metals or an O by 1 to 3 Å to make room for one, and how fast such a form arises is unknown. The learned potential followed up only the first round of those starts, and only where that gave a new or lower form. A formation energy has the Fermi level at the conduction edge, counts O from ½O₂ and H from ½H₂ at rest, and has Kumagai and Oba's correction for a charge's images. A level (q/q′) is the Fermi level at which those charges tie. Levels are counted from the same method's conduction edge in the perfect cell, with its atoms at rest, so a negative one is in the gap and a positive one in the band. That edge is at Γ, from a 2×2×2 mesh. Electrons that spread over more than a quarter of the atoms are the band's, and give no value. Atoms' shares and charges, lengths and harmonic wavenumbers are r²SCAN's. A free energy adds the ideal gas and three modes for each atom that comes or goes, and no other change in the film's vibrations or edges. To see whether the glass itself had relaxed, each full shell's form was undone, with any missing O put back in the best of up to 25 holes. A form one hop away wasn't, and may include such a gain. It's the end of one of the lowest few hops, and others may end lower. In, Ga and Zn count as bonded to O within 2.65, 2.35 and 2.5 Å, and to H within 2.45, 2.2 and 2.25. A bond to O is broken or made if it passes that by 0.15 Å on both sides. Coordinates are in Å from the O, the vacant site, the H or the middle of two H.", "film's_making": "The film is modelled by 8 cubic, periodic and stoichiometric cells of 174 atoms, with no surface and no hydrogen of their own. A learned potential cooled each from a melt, at 10 K/ps from 1,900 to 700 K, at no pressure. r²SCAN relaxed the cells to zero pressure, though a cube keeps a shear stress of about 1 GPa, and aged them: it put a vacancy (neutral, and +2) or a proton at each O, or a hydride beside each metal atom, relaxed, undid that and relaxed again, and kept any form that was over 0.04 eV lower with no O–O or metal–metal bond. A wider search can still find lower ones. A sputtered or ALD film isn't made so, and its structure may differ.", "known_errors": "At 34 sites r²SCAN's search was repeated with twice the effort and another seed. Of their 60 forms, 49 kept their energy within 0.05 eV. Seven came out lower, by up to 0.4 eV (about 30% of r²SCAN's gap), and four higher, by up to 0.75. Forms in five compositions were relaxed again in cells eight times as large, in r²SCAN at the lower cutoff and with no new search. Some bare vacancies then gave their electrons to the band, and fell by 0.4 to 1.5 eV (30% of r²SCAN's gap or more), so the small cell can hold forms that a film wouldn't. They were all three neutral ones whose filled level lay within 0.3 eV of the conduction edge, three of 13 from there to 0.7, and seven of nine at +1 within 0.6, but none of 13 deeper forms. With electrons kept at the defect, 39 levels moved by 0.05 eV (root mean square; 4% of that gap), and 81 formation energies by 0.06, but 20 others, in which more than five atoms move over 0.5 Å, by 0.18 (15%). At the same structures, 16 r²SCAN levels differed in VASP by 0.04 eV, and 40 formation energies by 0.07 (root mean squares; 3 and 5% of the gap). From each method's conduction edge, 29 levels lay on average 0.57 eV higher in r²SCAN than in the RPA with G₀W₀'s edge, and 0.40 higher in HSE06 (19 and 14% of G₀W₀'s gap). DD-PBE0's and HISS's differed from the RPA's by 2 and 5% of it (root mean squares), though their gaps are 17% wider. Those tests were made before starts that rearrange the film were added at −1. With about twice the starts, that form's energy then stayed within 0.05 eV at 11 of 16 sites, fell at two, by up to 0.7 eV (about half of r²SCAN's gap), and rose at three, by up to 0.5. In cells eight times as large, 20 forms with two electrons trapped beside one H were relaxed again too. Five of the nine whose filled level lay over r²SCAN's conduction edge or within 0.3 eV of it gave them to the band, but none of 11 deeper ones. With their electrons kept, their levels moved by 0.05 eV (root mean square; 3% of r²SCAN's gap). ", "lab_check": "We found no measured thermodynamic level or formation energy of this defect in an amorphous film, so those and their trends with composition are unchecked. In crystalline ZnO, r²SCAN makes H on an O site a shallow donor, as is observed. Five of hydrogen's harmonic wavenumbers in crystalline ZnO and In₂O₃ were 5.3% from measured ones in r²SCAN (root mean square, with the stretches' anharmonicity taken out), which just misses our bar of 5%. This defect's two were 8% low and 5% high. HSE06's gap of amorphous InGaZnO₄ is 21% under measured ones, and DD-PBE0's and HISS's are 8 to 9% over.", "cell": {"atoms": "In36 Ga24 Zn12 O102", "side_Å": 13.03, "film's_density_g/cm³": 6.15}, "site": "cell 4, site 167 (In2GaZn), an O that was chosen at random, apart from its cell's others", "that_O_in_the_perfect_film": {"its_metals_(and_how_many_O_each_has)": "Ga at 1.91 Å (5 O), In at 2.17 Å (5 O), In at 2.21 Å (5 O), Zn at 2.24 Å (5 O)", "Bader_charge_e": -1.3, "electron's_potential_energy_over_the_mean_at_O_eV": -0.04, "atoms_within_3.5_Å_xyz": "O 0.00 0.00 0.00; Ga 0.15 1.39 1.30; In 1.56 0.73 -1.32; In -2.05 -0.22 -0.78; Zn 0.16 -2.22 -0.26; O 1.08 2.50 0.02; O -1.23 -2.36 1.07; O -0.19 0.50 2.85; O -1.45 1.19 -2.26; O -1.41 -2.01 -1.68; O 1.08 -0.73 -2.74; Zn -0.44 -1.59 2.62; O -1.30 2.66 1.18; O 2.00 -2.54 0.20; O 2.23 1.27 2.06; O -3.13 0.42 0.99"}, "cell's_gap_eV": {"r²SCAN": 1.33, "HSE06": 2.38, "DD-PBE0": 3.24, "HISS": 3.36, "HSE06, relaxed": 2.49}, "calculated_static_permittivity_in_the_correction": 14.0, "charges": [{"charge": "+1", "starting_structures": "28", "hydrogen_is": "H on metal", "hydrogen": [{"nearest_O_Å": 2.678, "its_metals": "In at 1.98 Å (4 O), In at 2.01 Å (5 O)", "Bader_charge_e": -0.46}], "from_the_chosen_site_Å": 0.24, "film's_change": {"furthest_move": "In by 1.34 Å", "move_over_0.5_Å": "1 In, 3 Zn, 1 Ga and 1 O", "bonds_broken": "2 In–O and 1 Zn–O", "bonds_made": "2 In–O, 1 Ga–O and 3 Zn–O"}, "atoms_within_3.5_Å_xyz": "H 0.00 0.00 0.00; In 1.50 0.77 -1.03; In -1.93 -0.21 -0.52; O 1.05 2.46 0.17; O -1.24 -2.09 1.17; O -1.39 1.25 -2.02; Zn 0.03 -2.82 -0.15; O 1.12 -0.64 -2.54; O -1.39 -1.93 -1.59; Ga 0.61 2.11 1.93; Zn -0.35 -1.34 2.69; O -0.01 0.73 3.01; O -3.03 0.53 1.17; O 1.94 -2.65 0.43; O -1.20 2.89 1.50; O 3.41 0.63 -0.24", "H's_wavenumbers_cm⁻¹": [1146, 850, 697], "formation_energy_eV": {"r²SCAN": 3.02, "HSE06": 3.13, "DD-PBE0": 3.54, "HISS": 3.92, "HSE06, relaxed": 3.16}, "of_which_the_images'_correction_in_r²SCAN_eV": 0.05, "to_add_for_a_free_energy_eV": {"note": "Those two gases can't be in equilibrium together. In H₂, water sets a far lower potential for O, which wasn't calculated."}}, {"charge": "0", "starting_structures": "2, of which 2 gave electrons to the conduction band", "no_form": "r²SCAN found none here, and the hybrids weren't tried."}, {"charge": "−1", "starting_structures": "64, of which 58 gave electrons to the conduction band, 2 went to another place or bonding and 2 trapped their charge elsewhere in the film", "hydrogen_is": "H on metal", "hydrogen": [{"nearest_O_Å": 2.636, "its_metals": "In at 1.77 Å (4 O)", "Bader_charge_e": -0.42}], "trapped_electrons": {"of_the_highest_filled_level": "Ga with 3 O has 19% (and gains 0.68 e), In with 4 O has 16% (and gains 0.49 e)", "closest_of_those_metals": "Ga–In at 2.63 Å, against 3.43 in the perfect film"}, "from_the_chosen_site_Å": 1.36, "film's_change": {"furthest_move": "Ga by 0.75 Å", "move_over_0.5_Å": "1 Ga and 1 Zn", "bonds_broken": "1 In–O", "bonds_made": "1 Zn–O"}, "atoms_within_3.5_Å_xyz": "H 0.00 0.00 0.00; In 0.43 1.00 -1.39; Ga -1.79 1.55 0.83; O 0.57 -2.57 0.19; O -0.45 2.71 -0.07; O 2.39 1.25 -0.68; Zn 1.56 -1.79 1.62; Zn -1.31 -2.55 -0.41; O -0.22 -0.34 -2.92; O 1.27 1.86 2.13; O -1.48 0.94 2.57; Ga 2.65 1.21 1.15; O 0.12 -1.36 2.92; Zn -1.74 -1.16 2.46; O -2.56 -1.93 0.94; In -3.26 0.15 -0.84", "H's_wavenumbers_cm⁻¹": [1597, 614, 566], "trapped_electrons'_Kohn–Sham_level_eV": {"r²SCAN": 0.02, "HSE06": -0.54, "DD-PBE0": -1.32, "HISS": -1.06, "HSE06, relaxed": -0.67}, "formation_energy_eV": {"r²SCAN": 5.4, "HSE06": 4.99, "DD-PBE0": 4.66, "HISS": 4.95, "HSE06, relaxed": 4.96}, "of_which_the_images'_correction_in_r²SCAN_eV": 0.12, "to_add_for_a_free_energy_eV": {"note": "Those two gases can't be in equilibrium together. In H₂, water sets a far lower potential for O, which wasn't calculated."}}], "level_(+1/−1)_from_the_conduction_edge_eV": {"r²SCAN": 1.19, "HSE06": 0.93, "DD-PBE0": 0.56, "HISS": 0.51, "HSE06, relaxed": 0.9}, "stable_charge_at_the_conduction_edge,_before_any_hop": {"r²SCAN": "+1", "HSE06": "+1", "DD-PBE0": "+1", "HISS": "+1", "HSE06, relaxed": "+1"}, "those_methods_agree_on_it": true, "formation_energy_of_this_site's_vacancy_with_no_H,_before_any_settling_elsewhere,_by_charge_eV": {"+2": {"r²SCAN": 2.66, "HSE06": 2.92, "DD-PBE0": 3.71, "HISS": 4.14, "HSE06, relaxed": 2.99}, "0": {"r²SCAN": 3.93, "HSE06": 3.75, "DD-PBE0": 3.81, "HISS": 4.25, "HSE06, relaxed": 3.78}}, "energy_of_filling_it_from_H₂,_for_each_H,_with_electrons_at_the_conduction_edge_eV": {"from charge 0 to +1": {"r²SCAN": -0.92, "HSE06": -0.62, "DD-PBE0": -0.27, "HISS": -0.33, "HSE06, relaxed": -0.62}, "from charge +2 to +1": {"r²SCAN": 0.35, "HSE06": 0.21, "DD-PBE0": -0.17, "HISS": -0.22, "HSE06, relaxed": 0.17}}, "notes": ["At charge −1, in r²SCAN, the highest filled level lies over the conduction edge or within 0.3 eV of it, so in a larger cell the band may take its electrons.", "At charge −1, a start in which the vacancy or its H went to another place or bonding lay 0.2 eV lower in the search."], "note_on_the_runs": "A run of rough relaxations has up to four, with the time of all and the steps of the longest.", "run_times": ["rough r²SCAN relaxations of a search, in our DFT code, 21 runs (174 atoms): 57 to 567 s each on 8 vCPUs (AMD EPYC, Intel Xeon).", "relaxations with a learned potential, and not DFT (174 atoms): 7 s on one shared H100.", "rough r²SCAN relaxations of a search, in our DFT code, 15 runs (174 atoms): 159 to 1,923 s each on 4 vCPUs (AMD EPYC, Intel Xeon).", "r²SCAN relaxation and single point, in our DFT code, 3 runs (174 atoms): 146 to 208 s each on 8 vCPUs (AMD EPYC).", "single points in HSE06, DD-PBE0, HISS, with the search for lower states, in our DFT code, 2 runs (174 atoms): 38 to 52 s each on one H200.", "HSE06 relaxation and single point, in our DFT code, 2 runs (174 atoms): 21 to 25 s each on one H200.", "r²SCAN force constants by finite differences, in our DFT code, 3 runs (174 atoms): 186 to 214 s each on 8 vCPUs (AMD EPYC).", "single points in HSE06, DD-PBE0, HISS, with the search for lower states, in our DFT code (174 atoms): 49 s on one H100.", "HSE06 relaxation and single point, in our DFT code (174 atoms): 42 s on one H100.", "the molecule O₂ in each method, in our DFT code (2 atoms): 291 s on 8 vCPUs (AMD EPYC).", "the molecule H₂ in each method, in our DFT code (2 atoms): 179 s on 8 vCPUs (AMD EPYC).", "rough r²SCAN relaxations of a search, in our DFT code (174 atoms): 7 s on one H200.", "r²SCAN relaxation and single point, in our DFT code (174 atoms): 12 s on one H200.", "single points in r²SCAN, HSE06, DD-PBE0, HISS, with the search for lower states, in our DFT code (174 atoms): 120 s on one H200.", "single points in HSE06, with the search for lower states, in our DFT code (174 atoms): 36 s on one H200."]}